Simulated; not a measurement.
{"formula": "Y3Pt4In7", "space_group": "C2/m", "property": "Bader charges", "method": {"name": "r²SCAN, with Bader's analysis of the density", "program": "our DFT code", "known_error": "In our tests on over 100 crystals, our DFT code's and VASP's mean charges of an element differed by 0.01 e in the median, and by about 0.3 e at most, in perchlorates, where our DFT code's match a calculation with all the electrons."}, "notes": ["Sites are numbered by element in the order of the structure's list, and are given only where an element's atoms differ by 0.05 e or more.", "A Bader charge is not an oxidation state: in a salt it's usually smaller, and in an alloy it also counts how the atoms share the space.", "Our own script averages the atoms' charges, and gives any maximum of the density on a bond between two like atoms of a non-metal or metalloid to those atoms.", "Electrons between the atoms, as in an electride, count as an atom's unless the density has a maximum there.", "The values leave out spin–orbit coupling."], "values": {"mean_charges_e": {"Y": 1.77, "Pt": -1.66, "In": 0.19}, "charges_of_unlike_sites_e": {"Y1": 1.86, "Y2": 1.72, "Pt1": -1.6, "Pt2": -1.71, "In1": -0.1, "In2": 0.18, "In3": 0.35, "In4": 0.18}, "mean_basin_volumes_Å3": {"Y": 16.6, "Pt": 27.4, "In": 20.9}}, "structure": {"cell": {"a": 16.67, "b": 4.379, "c": 10.26, "beta": 125.3}, "sites": [["Y", "2a", 0, 0, 0], ["Y", "4i", 0.3034, 0, 0.2926], ["Pt", "4i", 0.1176, 0, 0.8326], ["Pt", "4i", 0.339, 0, 0.7365], ["In", "2c", 0, 0, 0.5], ["In", "4i", 0.1631, 0, 0.4287], ["In", "4i", 0.3185, 0, 0.9751], ["In", "4i", 0.4915, 0, 0.7076]], "relaxed_in": "r²SCAN", "starting_structure": "a calculated one from the Alexandria database"}, "ground_state": {"method": "r²SCAN", "program": "our DFT code", "energy_above_hull_meV_per_atom": 57, "magnetic_order": "none"}, "run_times": {"this_property": ["Our DFT code, r²SCAN single point with Bader charges (14 atoms, 288 k-points): 26 s on 16 vCPUs (AMD EPYC)."]}}